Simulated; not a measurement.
{"formula": "ScTaFe2", "space_group": "P4/mmm", "property": "plasma frequency and Fermi velocity", "method": {"name": "r²SCAN", "program": "The DFT code and BoltzTraP2 26.3.1", "known_error": "In our tests on 28 metals, its plasma frequencies missed the measured ones by 13% in the median and were mostly too high, most of all in the magnets Fe and FeSn, at 1.7 and 2.6 times the measured."}, "notes": ["BoltzTraP2 interpolated the bands from 5565 irreducible k-points. The sums over the Fermi surface are at 300 K, without spin–orbit coupling, averaged over magnetic domains. The plasma frequency is Drude's, unscreened. All electrons are taken to have one mean free path λ, which isn't calculated. Correlations that make electrons heavier are left out.", "These are the figures of the magnetic order that is given, and can change much with that order.", "The remaining notes are on the crystal's structure and ground state.", "r²SCAN puts the magnetic metals Cr, Fe and Co too low in energy beside many of their compounds, so one that has been made can seem unstable, most of all where that element is among its competing phases."], "caution": "The crystal's structure or ground state is in some doubt; see the notes after the results.", "values": {"plasma_frequency_eV": 2.73, "rms_fermi_velocity_1e5_m_per_s": 3.62, "resistivity_times_mean_free_path_1e-16_ohm_m2": 27.1, "lowest_plasma_frequency_eV": 2.62, "highest_plasma_frequency_eV": 2.94, "resistivity_times_mean_free_path_along_best_axis_1e-16_ohm_m2": 24.1, "resistivity_times_mean_free_path_along_worst_axis_1e-16_ohm_m2": 28.9}, "structure": {"cell": {"a": 4.339, "c": 3.045}, "sites": [["Sc", "1a", 0, 0, 0], ["Ta", "1c", 0.5, 0.5, 0], ["Fe", "2e", 0, 0.5, 0.5]], "relaxed_in": "r²SCAN", "starting_structure": "a calculated one from the Alexandria database"}, "ground_state": {"method": "r²SCAN", "program": "dft", "energy_above_hull_meV_per_atom": 140, "magnetic_order": "antiferromagnetic"}, "notes_on_the_results": {"notes": ["The plasma frequency is 2.62 eV in the ab plane and 2.94 along c, with a root mean square of 2.73. On their own k-mesh, these sums have 0.31 states per eV and atom at the Fermi level.", "The resistivity times λ is 28.9 × 10⁻¹⁶ Ω m² in the ab plane and 24.1 along c, with a harmonic mean of 27.1.", "The remaining notes are on the crystal's structure and ground state.", "Another structure of this formula, one from Alexandria in space group P4/mmm too but with its atoms arranged differently, lies 38 meV per atom below the crystal.", "DFT often gives a metal weak moments that the real one lacks, so this one's may not be real.", "In its magnetic order, a distortion strains the crystal by up to 0.4%, which is averaged out in the structure that is given."]}, "run_times": {"this_property": ["r²SCAN single point with band energies, 19 runs (8 atoms, 1,792 k-points, spin-polarised): from 23 s (bands at 378 k-points) to 74 s (bands at 320 k-points) on 16 vCPUs, summing to 13 min.", "BoltzTraP2, band interpolation and Boltzmann transport, 4 runs (8 atoms): from 5 s (16 bands, 125 irreducible k-points) to 25 s (18 bands, 1,984 irreducible k-points) on 4 vCPUs (Intel Xeon), summing to 46 s.", "BoltzTraP2, band interpolation and Boltzmann transport (8 atoms, 18 bands, 5,565 irreducible k-points): 93 s on 32 vCPUs (AMD EPYC).", "Together these used 4.3 vCPU-hours."]}}